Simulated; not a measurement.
{"formula": "KTlAgCl3", "space_group": "P2_1/m", "property": "effective masses", "method": {"name": "r²SCAN+rVV10 without spin–orbit coupling or phonons, as the bare bands' conductivity masses, averaged over each edge's carriers at 300 K", "program": "The DFT code and BoltzTraP2 26.3.1", "known_error": "We have no test on bands as narrow as its holes', whose masses depend strongly on the functional, and whose real carriers often hop as small polarons, while in our tests the electrons' masses of 12 semiconductors were 8% off HSE06's."}, "notes": ["A carrier's mass is the harmonic mean over directions.", "The distance to the next band is the least at one k-point, among the states within 0.1 eV of the edge.", "Spin–orbit coupling on its heavy atoms can change the masses markedly.", "Values are capped at 50 mₑ. A heavier mass is only rough, and the interpolation's noise can make it far too light.", "Coordinates of k are in the reciprocal axes of the conventional cell.", "The remaining notes are on the crystal's structure and ground state.", "r²SCAN+rVV10 puts Cu's and Ag's filled d levels too high, so such a compound's gap is typically 1 to 2 eV too narrow, and can close."], "values": {"electron_mass_mₑ": 0.88, "electron_masses_by_direction_mₑ": {"along c": 0.49, "along b": 0.74, "normal to the bc plane": "over 50"}, "electron_density_of_states_mass_mₑ": 1.8, "effective_density_of_conduction_states_at_300_K_per_cm3": 5.9e+19, "conduction_bottom_at": "zone-boundary point k = (0.5, 0, −0.5)", "distance_to_the_next_conduction_band_eV": 1.25, "hole_mass_mₑ": 4.1, "hole_masses_by_direction_mₑ": {"at 5° from c": 2.6, "along b": 3.2, "at 5° from the normal to the bc plane": 22}, "hole_density_of_states_mass_mₑ": 8.4, "effective_density_of_valence_states_at_300_K_per_cm3": 6.2e+20, "valence_top_at": "near k = (0.26, 0, 0.45)", "distance_to_the_next_valence_band_eV": 0.14}, "structure": {"cell": {"a": 8.988, "b": 4.278, "c": 9.317, "beta": 95.26}, "sites": [["K", "2e", 0.1361, 0.25, 0.1739], ["Tl", "2e", 0.6603, 0.25, 0.2047], ["Ag", "2e", 0.5713, 0.25, 0.5958], ["Cl", "2e", 0.1087, 0.25, 0.8443], ["Cl", "2e", 0.2892, 0.25, 0.491], ["Cl", "2e", 0.6202, 0.25, 0.8689]], "relaxed_in": "r²SCAN+rVV10", "starting_structure": "a calculated one from the Alexandria database"}, "ground_state": {"method": "r²SCAN+rVV10", "program": "dft", "energy_above_hull_meV_per_atom": 49, "magnetic_order": "none"}, "notes_on_the_results": {"notes": ["Electrons, whose edge lies at the zone-boundary point k = (0.5, 0, −0.5): 0.49 mₑ along c, 0.74 along b and 160 normal to the bc plane, with a harmonic mean of 0.88. Their density-of-states mass, with all bands and valleys, is 1.76 mₑ. At the edge's own wavevector, the next band lies 1.34 eV higher. Among the states within 0.1 eV of the edge, that vertical distance falls to about 1.25 eV.", "The valence band comes within 0.02 eV of its top at the zone-boundary point k = (0.5, 0, −0.5) too."]}, "run_times": {"this_property": ["r²SCAN+rVV10 single point with band energies, 5 runs (12 atoms, 24 k-points): from 8 s (bands at 48 k-points) to 20 s (bands at 320 k-points) on 16 vCPUs (Intel Xeon), summing to 79 s.", "r²SCAN+rVV10 single point with band energies (12 atoms, 24 k-points, bands at 1 k-point): 12 s on 4 vCPUs (Intel Xeon).", "BoltzTraP2, band interpolation and Boltzmann transport (12 atoms, 6 bands, 554 irreducible k-points): 5 s on 4 vCPUs (AMD EPYC).", "Together these used 22 vCPU-minutes."]}}